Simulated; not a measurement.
{"formula": "RbK2GdCr2O8", "space_group": "C2", "property": "phonon spectrum", "method": {"name": "harmonic phonons by finite displacements in r²SCAN+U", "program": "Our DFT code for the forces and phonopy 4.13 for the dynamical matrices, with our own scripts for the force constants, their interpolation and the sums", "known_error": "In our tests of r²SCAN, 11 of 136 crystals with a measured structure had an imaginary mode, and in 7 crystals whose lowest mode was at 20i to 73i cm⁻¹, VASP's lay within 9 cm⁻¹ of it. Those tests had phonopy's usual interpolation, and not this one, which hasn't been tested against measurement. It's least sure for the softest sound waves, which it can make too stiff or too soft, above all in layers, chains or molecules."}, "notes": ["The force constants are from frozen waves at 6 distinct wavevectors, on a superlattice that is at least 11 Å across.", "The LO–TO splitting is from Born charges and ε∞ found by perturbation theory in our DFT code with PBEsol+U, on the crystal as relaxed in PBEsol+U, with a U of 2.8 eV on Cr, so the longitudinal modes and the highest frequency are less sure than the rest.", "The optical frequencies at Γ are without the shift of the longitudinal modes.", "The zone's boundary is listed only where a wave doubles the cell.", "A negative frequency is an imaginary one.", "Wavevectors q are in the reciprocal axes of the conventional cell.", "The remaining notes are on the crystal's structure and ground state.", "In our tests on oxides, the gap in r²SCAN with a U missed measured ones by 0.5 eV on average, and was about as often too wide as too narrow.", "r²SCAN+U can choose the wrong magnetic order, or give one to a crystal that really has none.", "With a U, an order of the d orbitals can distort a crystal far more than it really does."], "caution": "Some of these results are doubtful; see the notes after them.", "structure": {"cell": {"a": 10.264, "b": 5.935, "c": 7.618, "beta": 90.05}, "sites": [["Rb", "2a", 0, 0, 0], ["K", "4c", 0.1674, 0.5209, 0.3192], ["Gd", "2b", 0, 0.0199, 0.5], ["Cr", "4c", 0.1663, 0.5233, 0.7639], ["O", "4c", 0.0882, 0.2904, 0.6839], ["O", "4c", 0.0885, 0.7556, 0.6732], ["O", "4c", 0.1686, 0.5582, 0.976], ["O", "4c", 0.1792, 0.0247, 0.3252]], "relaxed_in": "r²SCAN+U (U = 1 eV on Cr)", "starting_structure": "a calculated one from the Open Quantum Materials Database"}, "values": {"has_imaginary_modes": true, "most_imaginary_frequency_cm-1": -18, "most_imaginary_at": "q = (0, 0, 1/2)", "highest_frequency_cm-1": 984, "optical_frequencies_at_gamma_cm-1": [15, 60, 62, 63, 73, 81, 105, 110, 120, 120, 121, 123, 124, 126, 135, 141, 145, 164, 172, 200, 204, 262, 274, 301, 305, 329, 342, 342, 358, 384, 387, 672, 701, 745, 753, 794, 879, 919, 948], "highest_longitudinal_frequency_at_gamma_cm-1": 977, "frequencies_at_zone_boundary_cm-1": {"q = (0, 0, 1/2)": [-18, 27, 34, 38, 70, 70, 74, 76, 101, 103, 115, 121, 122, 123, 126, 126, 131, 134, 137, 140, 154, 177, 206, 229, 265, 272, 296, 312, 334, 338, 348, 357, 382, 386, 675, 700, 754, 754, 802, 876, 949, 984], "q = (1, 0, 0)": [31, 53, 56, 63, 77, 92, 97, 100, 103, 105, 107, 114, 115, 122, 131, 139, 147, 152, 157, 173, 177, 177, 183, 202, 264, 275, 287, 313, 333, 340, 358, 363, 380, 384, 698, 732, 758, 805, 817, 886, 922, 931], "q = (1/2, 1/2, 1/2)": [34, 50, 65, 73, 78, 82, 87, 95, 104, 112, 114, 115, 126, 131, 137, 141, 146, 148, 155, 165, 173, 176, 180, 194, 255, 270, 298, 307, 328, 333, 347, 351, 378, 396, 679, 714, 756, 788, 811, 882, 932, 941], "q = (1/2, 1/2, 0)": [37, 41, 53, 58, 75, 88, 94, 100, 103, 105, 108, 115, 120, 121, 131, 133, 147, 151, 162, 171, 175, 177, 181, 204, 252, 269, 300, 301, 324, 338, 352, 358, 381, 398, 680, 710, 753, 795, 809, 890, 924, 938], "q = (1, 0, 1/2)": [44, 49, 67, 70, 82, 84, 93, 96, 109, 109, 114, 115, 117, 128, 138, 143, 146, 158, 160, 164, 168, 176, 182, 193, 269, 270, 303, 304, 330, 335, 353, 357, 376, 384, 706, 733, 749, 807, 809, 874, 932, 937]}, "dispersion_cm-1": {"(ζ, 0, 0)": {"ζ = 0": [0, 0, 0, 51, 60, 62, 63, 74, 94, 105, 110, 119, 120, 121, 124, 126, 133, 136, 145, 161, 172, 200, 204, 214, 266, 274, 301, 311, 331, 342, 342, 358, 384, 388, 701, 733, 753, 793, 823, 879, 919, 948], "ζ = 1/2*": [33, 43, 51, 61, 64, 76, 85, 95, 102, 110, 114, 115, 119, 122, 125, 130, 131, 145, 149, 157, 173, 183, 191, 220, 267, 270, 296, 314, 334, 338, 354, 357, 382, 386, 700, 733, 756, 799, 821, 882, 920, 940], "ζ = 1": [31, 53, 56, 63, 77, 92, 97, 100, 103, 105, 107, 114, 115, 122, 131, 139, 147, 152, 157, 173, 177, 177, 183, 202, 264, 275, 287, 313, 333, 340, 358, 363, 380, 384, 698, 732, 758, 805, 817, 886, 922, 931]}, "(0, ζ, 0)": {"ζ = 0": [0, 0, 0, 15, 61, 62, 63, 73, 81, 105, 110, 120, 120, 121, 123, 124, 135, 135, 141, 147, 164, 199, 204, 216, 262, 280, 304, 305, 329, 342, 342, 359, 385, 387, 672, 712, 745, 794, 824, 880, 919, 951], "ζ = 1/2*": [-5, 47, 53, 75, 82, 85, 96, 99, 107, 109, 112, 117, 119, 125, 126, 133, 137, 149, 156, 166, 177, 178, 187, 200, 255, 269, 294, 303, 324, 339, 348, 363, 382, 396, 683, 707, 754, 797, 805, 889, 923, 938], "ζ = 1": [31, 53, 56, 63, 77, 92, 97, 100, 103, 105, 107, 114, 115, 122, 131, 139, 147, 152, 157, 173, 177, 177, 183, 202, 264, 275, 287, 313, 333, 340, 358, 363, 380, 384, 698, 732, 758, 805, 817, 886, 922, 931]}, "(0, 0, ζ)": {"ζ = 0": [0, 0, 0, 15, 60, 62, 63, 73, 81, 107, 110, 119, 120, 123, 123, 124, 126, 140, 141, 145, 164, 172, 200, 241, 263, 274, 301, 307, 331, 342, 347, 358, 384, 387, 673, 701, 753, 754, 797, 879, 948, 977], "ζ = 1/4*": [-15, 24, 25, 41, 47, 68, 73, 74, 91, 108, 113, 120, 121, 123, 124, 125, 130, 137, 139, 142, 158, 175, 202, 236, 264, 273, 297, 310, 332, 340, 347, 357, 383, 387, 674, 700, 754, 755, 800, 877, 949, 981], "ζ = 11/24*": [-18, 27, 34, 38, 69, 70, 74, 75, 101, 103, 115, 121, 122, 123, 126, 127, 131, 134, 137, 140, 154, 177, 206, 229, 265, 272, 296, 312, 334, 338, 347, 357, 382, 386, 675, 700, 754, 755, 802, 876, 949, 984], "ζ = 1/2": [-18, 27, 34, 38, 70, 70, 74, 76, 101, 103, 115, 121, 122, 123, 126, 126, 131, 134, 137, 140, 154, 177, 206, 229, 265, 272, 296, 312, 334, 338, 348, 357, 382, 386, 675, 700, 754, 754, 802, 876, 949, 984]}}, "density_of_states": {"bin_width_cm-1": 50, "percent_of_modes": [5, 14, 24, 12, 2, 7, 9, 8, 0, 0, 0, 0, 0, 2, 3, 4, 3, 2, 4, 0], "percent_imaginary": 0.1}, "mean_frequency_cm-1": null, "zero_point_energy_meV_per_atom": null, "vibrational_entropy_J_per_K_mol_atoms": null, "isochoric_heat_capacity_J_per_K_mol_atoms": null}, "ground_state": {"method": "r²SCAN+U", "program": "our DFT code", "energy_above_hull_meV_per_atom": 73, "magnetic_order": "ferromagnetic", "kind_of_order_is_decided_in_this_method": false}, "notes_on_the_results": {"notes": ["For the interpolation, each force constant, apart from the dipoles' part, which is summed by Ewald's method, is shared among its pair's periodic images, with weights that fall as the seventh power of their distance, and the shares are then adjusted to meet Born and Huang's conditions of rotational invariance and zero stress. That leaves the modes at the superlattice's own wavevectors as they were calculated.", "There are imaginary modes at 1 of the 6 wavevectors that were calculated. The lowest calculated mode is 18i cm⁻¹ at q = (0, 0, 1/2). It has 51% of its kinetic energy on O and 43% on Rb, and moves the atoms mostly along a. O moves furthest. So the crystal would probably distort at 0 K, unless zero-point motion prevents it. Heat can make such a structure stable, which harmonic phonons can't show.", "The sums over the modes don't count as values, since they need every mode to be real. With every imaginary mode taken as a real one of the same size, the sums over the zone give a mean frequency of 301 cm⁻¹, a zero-point energy of 55.9 meV per atom, and at 298 K an entropy of 28.2 and a heat capacity of 20.2 J/(K·mol of atoms). The lowest gap in the spectrum runs from 241 to 252 cm⁻¹.", "The forces are those of its calculated ferromagnetic order at 0 K.", "Its d or f orbitals are ordered, and how its modes split depends on which of their states the search found.", "The dispersion's lines are in the reciprocal axes of the conventional cell, and run from Γ up to the wave that doubles the primitive cell. A point with * is interpolated, which is least sure for the lowest branches, and can make a real mode imaginary, or an imaginary one real. At ζ = 0 the longitudinal modes have their shift for that direction.", "The remaining notes are on the crystal's structure and ground state.", "The crystal's relaxation began in space group P-3m1 with 14 atoms in the primitive cell, and didn't keep that symmetry.", "The magnetic order is undecided, since the lowest states are too close to rank with confidence."]}, "run_times": {"this_property": ["Our DFT code, r²SCAN+U single point, 193 runs (spin-polarised): from 27 s (14 atoms, 256 k-points) to 5.7 min (28 atoms, 128 k-points) on 16 vCPUs, summing to 8.0 h.", "Our DFT code, PBEsol+U single point, 4 runs (14 atoms, spin-polarised): from 19 s (24 k-points, light settings) to 37 s (48 k-points) on 4 vCPUs (Intel Xeon), summing to 1.8 min.", "Our DFT code, PBEsol+U single point, 2 runs (14 atoms, spin-polarised): 21 s (180 k-points) and 25 s (192 k-points) on 16 vCPUs (Intel Xeon).", "Our DFT code, PBEsol+U search for the lowest filling of the orbitals, 2 runs (14 atoms, 16 k-points, spin-polarised, light settings): 25 s to 4.8 min each on 4 vCPUs (Intel Xeon).", "Our DFT code, PBEsol+U relaxation (14 atoms, 84 k-points, spin-polarised, 9 steps): 41 s on 16 vCPUs (Intel Xeon).", "Our DFT code, PBEsol+U single point with band energies, 3 runs (14 atoms, 180 k-points, spin-polarised): from 12 s (bands at 15 k-points) to 58 s (bands at 169 k-points) on 16 vCPUs, summing to 1.7 min.", "Our DFT code, PBEsol+U DFPT permittivity and Born charges with their ground state (14 atoms, 180 k-points, further k-points of its own for the field's response, spin-polarised): 4.0 min on 16 vCPUs (Intel Xeon).", "phonopy, phonon spectrum and thermal properties from given force constants (14 atoms): 4 s on 4 vCPUs (AMD EPYC).", "phonopy, phonon spectrum and thermal properties from given force constants (14 atoms): 32 s on 1 vCPU (Intel Xeon).", "phonopy, phonon density of states from given force constants (14 atoms): 9 s on 1 vCPU (Intel Xeon).", "phonopy, phonon dispersion from given force constants (14 atoms): 1 s on 1 vCPU (Intel Xeon).", "Together these used 131 vCPU-hours."]}}